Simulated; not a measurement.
{"series": "NH₃ splitting across the bonds of hydrogenated amorphous silicon carbide (SiC:H) with 42% H", "what_changes": "the bond", "about": "These values are gathered from the members' own records, and the series may have further members that aren't given here. A pair of members is compared in the methods that have both. The methods disagree on it if two put it in opposite orders, each by more than any stated margin, and it's otherwise too close to tell if one is within that margin. Signs are counted likewise. A percentage is null where the mean size is within the margin. Agreement between methods doesn't show that they're right.", "quantities": [{"quantity": "the lowest top over the free gas, in eV", "methods_and_checks": ["Plane-wave PAW DFT in VASP 6.6.1, at Γ, in periodic amorphous cells with no surface, which a learned potential quenched or annealed and DFT relaxed. The learned potential PET-MAD searched the bonds, and r²SCAN+rVV10 repeated a few. The other methods are single points at its structures. A molecule H–Y splits across a bond M–X, to give M–Y and X–H. It reacts, with no second one to help it, and energies have no zero-point term. A top is a path's highest saddle, and its barrier counts from the lowest minimum found before it, inside the film. A lowest value is among the few bonds that DFT repeated, and a typical one is a mean over about three near the potential's median. Energies over the free gas include the strain of making room in a cell of fixed volume, which a surface would spare, and which can outweigh the bonds' own energies in a dense film or for a large molecule. At a metal, Y usually ends among several cations, of which M is only one and needn't be the nearest, so a film's different bonds can give much the same products. In a silicate X may have no second Si, so that the reaction there cuts no bridge between two Si. These reactions missed our thin check against measurements: the lowest energies of reaction were about 1.1 eV (530%) too low, the measured ones lay between our lowest and typical ones, and one of three orders was wrong. In small molecules all four functionals put such tops about 0.2 eV (15%) under CCSD(T)'s, so their agreement doesn't bound the error. A typical value is also unsure by about 0.2 eV (11 to 27%), from the choice of bonds. In films with a metal, a harder search moved values by up to 0.4 eV (about half their size), and a large molecule's typical ones by far more."], "members": [{"member": "Si–C", "note": "Of the 5 bonds studied, the molecule falls apart with no barrier once it's put there at 1. The lowest start with no barrier lies about 0.8 eV over the free gas, in r²SCAN+rVV10."}, {"member": "Si–CH₃", "r²SCAN+rVV10": 1.78, "r²SCAN": 2.08, "rev-vdW-DF2": 1.76, "PBE0-D3(BJ)": 1.78}, {"member": "Si–H", "r²SCAN+rVV10": 1.03, "r²SCAN": 1.3, "rev-vdW-DF2": 1.07, "PBE0-D3(BJ)": 1.03}, {"member": "Si–Si", "r²SCAN+rVV10": 1.43, "r²SCAN": 1.69, "rev-vdW-DF2": 1.38, "PBE0-D3(BJ)": 1.47}], "agreement": {"margin": 0.1, "all methods": {"on_each_member's_sign": {"agree": 3, "disagree": 0}, "on_each_pair's_order": {"agree": 3, "disagree": 0}}, "r²SCAN against r²SCAN+rVV10": {"on_each_member's_sign": {"agree": 3, "disagree": 0}, "on_each_pair's_order": {"agree": 3, "disagree": 0}, "mean_difference": 0.277, "mean_absolute_difference_as_percent_of_the_mean_size": 19.6, "mean_absolute_difference_in_changes_between_members_as_percent_of_their_mean_size": 5.3}, "rev-vdW-DF2 against r²SCAN+rVV10": {"on_each_member's_sign": {"agree": 3, "disagree": 0}, "on_each_pair's_order": {"agree": 3, "disagree": 0}, "mean_difference": -0.01, "mean_absolute_difference_as_percent_of_the_mean_size": 2.6, "mean_absolute_difference_in_changes_between_members_as_percent_of_their_mean_size": 12.0}, "PBE0-D3(BJ) against r²SCAN+rVV10": {"on_each_member's_sign": {"agree": 3, "disagree": 0}, "on_each_pair's_order": {"agree": 3, "disagree": 0}, "mean_difference": 0.0133, "mean_absolute_difference_as_percent_of_the_mean_size": 0.9, "mean_absolute_difference_in_changes_between_members_as_percent_of_their_mean_size": 5.3}}}, {"quantity": "the barrier at the bond with the lowest top, in eV", "methods_and_checks": ["Plane-wave PAW DFT in VASP 6.6.1, at Γ, in periodic amorphous cells with no surface, which a learned potential quenched or annealed and DFT relaxed. The learned potential PET-MAD searched the bonds, and r²SCAN+rVV10 repeated a few. The other methods are single points at its structures. A molecule H–Y splits across a bond M–X, to give M–Y and X–H. It reacts, with no second one to help it, and energies have no zero-point term. A top is a path's highest saddle, and its barrier counts from the lowest minimum found before it, inside the film. A lowest value is among the few bonds that DFT repeated, and a typical one is a mean over about three near the potential's median. Energies over the free gas include the strain of making room in a cell of fixed volume, which a surface would spare, and which can outweigh the bonds' own energies in a dense film or for a large molecule. At a metal, Y usually ends among several cations, of which M is only one and needn't be the nearest, so a film's different bonds can give much the same products. In a silicate X may have no second Si, so that the reaction there cuts no bridge between two Si. These reactions missed our thin check against measurements: the lowest energies of reaction were about 1.1 eV (530%) too low, the measured ones lay between our lowest and typical ones, and one of three orders was wrong. In small molecules all four functionals put such tops about 0.2 eV (15%) under CCSD(T)'s, so their agreement doesn't bound the error. A typical value is also unsure by about 0.2 eV (11 to 27%), from the choice of bonds. In films with a metal, a harder search moved values by up to 0.4 eV (about half their size), and a large molecule's typical ones by far more."], "members": [{"member": "Si–C", "note": "Of the 5 bonds studied, the molecule falls apart with no barrier once it's put there at 1."}, {"member": "Si–CH₃", "r²SCAN+rVV10": 1.98, "r²SCAN": 2.03, "rev-vdW-DF2": 1.87, "PBE0-D3(BJ)": 2.01}, {"member": "Si–H", "r²SCAN+rVV10": 1.4, "r²SCAN": 1.42, "rev-vdW-DF2": 1.38, "PBE0-D3(BJ)": 1.4}, {"member": "Si–Si", "r²SCAN+rVV10": 1.51, "r²SCAN": 1.53, "rev-vdW-DF2": 1.36, "PBE0-D3(BJ)": 1.57}], "agreement": {"margin": 0.1, "all methods": {"on_each_member's_sign": {"agree": 3, "disagree": 0}, "on_each_pair's_order": {"agree": 2, "disagree": 0, "too_close_to_tell": 1}}, "r²SCAN against r²SCAN+rVV10": {"on_each_member's_sign": {"agree": 3, "disagree": 0}, "on_each_pair's_order": {"agree": 3, "disagree": 0}, "mean_difference": 0.03, "mean_absolute_difference_as_percent_of_the_mean_size": 1.8, "mean_absolute_difference_in_changes_between_members_as_percent_of_their_mean_size": 5.2}, "rev-vdW-DF2 against r²SCAN+rVV10": {"on_each_member's_sign": {"agree": 3, "disagree": 0}, "on_each_pair's_order": {"agree": 2, "disagree": 0, "too_close_to_tell": 1}, "mean_difference": -0.0933, "mean_absolute_difference_as_percent_of_the_mean_size": 5.7, "mean_absolute_difference_in_changes_between_members_as_percent_of_their_mean_size": 22.4}, "PBE0-D3(BJ) against r²SCAN+rVV10": {"on_each_member's_sign": {"agree": 3, "disagree": 0}, "on_each_pair's_order": {"agree": 3, "disagree": 0}, "mean_difference": 0.03, "mean_absolute_difference_as_percent_of_the_mean_size": 1.8, "mean_absolute_difference_in_changes_between_members_as_percent_of_their_mean_size": 10.3}}}, {"quantity": "the lowest energy of reaction, in eV", "methods_and_checks": ["Plane-wave PAW DFT in VASP 6.6.1, at Γ, in periodic amorphous cells with no surface, which a learned potential quenched or annealed and DFT relaxed. The learned potential PET-MAD searched the bonds, and r²SCAN+rVV10 repeated a few. The other methods are single points at its structures. A molecule H–Y splits across a bond M–X, to give M–Y and X–H. It reacts, with no second one to help it, and energies have no zero-point term. A top is a path's highest saddle, and its barrier counts from the lowest minimum found before it, inside the film. A lowest value is among the few bonds that DFT repeated, and a typical one is a mean over about three near the potential's median. Energies over the free gas include the strain of making room in a cell of fixed volume, which a surface would spare, and which can outweigh the bonds' own energies in a dense film or for a large molecule. At a metal, Y usually ends among several cations, of which M is only one and needn't be the nearest, so a film's different bonds can give much the same products. In a silicate X may have no second Si, so that the reaction there cuts no bridge between two Si. These reactions missed our thin check against measurements: the lowest energies of reaction were about 1.1 eV (530%) too low, the measured ones lay between our lowest and typical ones, and one of three orders was wrong. In small molecules all four functionals put such tops about 0.2 eV (15%) under CCSD(T)'s, so their agreement doesn't bound the error. A typical value is also unsure by about 0.2 eV (11 to 27%), from the choice of bonds. In films with a metal, a harder search moved values by up to 0.4 eV (about half their size), and a large molecule's typical ones by far more."], "members": [{"member": "Si–C", "r²SCAN+rVV10": -1.15, "r²SCAN": -0.91, "rev-vdW-DF2": -0.97, "PBE0-D3(BJ)": -1.1}, {"member": "Si–CH₃", "r²SCAN+rVV10": -0.84, "r²SCAN": -0.88, "rev-vdW-DF2": -0.77, "PBE0-D3(BJ)": -0.75}, {"member": "Si–H", "r²SCAN+rVV10": -0.46, "r²SCAN": -0.3, "rev-vdW-DF2": -0.4, "PBE0-D3(BJ)": -0.39}, {"member": "Si–Si", "r²SCAN+rVV10": -0.38, "r²SCAN": -0.14, "rev-vdW-DF2": -0.27, "PBE0-D3(BJ)": -0.29}], "agreement": {"margin": 0.1, "all methods": {"on_each_member's_sign": {"agree": 4, "disagree": 0}, "on_each_pair's_order": {"agree": 4, "disagree": 0, "too_close_to_tell": 2}}, "r²SCAN against r²SCAN+rVV10": {"on_each_member's_sign": {"agree": 4, "disagree": 0}, "on_each_pair's_order": {"agree": 4, "disagree": 0, "too_close_to_tell": 2}, "mean_difference": 0.15, "mean_absolute_difference_as_percent_of_the_mean_size": 24.0, "mean_absolute_difference_in_changes_between_members_as_percent_of_their_mean_size": 34.2}, "rev-vdW-DF2 against r²SCAN+rVV10": {"on_each_member's_sign": {"agree": 4, "disagree": 0}, "on_each_pair's_order": {"agree": 5, "disagree": 0, "too_close_to_tell": 1}, "mean_difference": 0.105, "mean_absolute_difference_as_percent_of_the_mean_size": 14.8, "mean_absolute_difference_in_changes_between_members_as_percent_of_their_mean_size": 14.9}, "PBE0-D3(BJ) against r²SCAN+rVV10": {"on_each_member's_sign": {"agree": 4, "disagree": 0}, "on_each_pair's_order": {"agree": 5, "disagree": 0, "too_close_to_tell": 1}, "mean_difference": 0.075, "mean_absolute_difference_as_percent_of_the_mean_size": 10.6, "mean_absolute_difference_in_changes_between_members_as_percent_of_their_mean_size": 5.2}}}, {"quantity": "a typical top over the free gas, in eV", "methods_and_checks": ["Plane-wave PAW DFT in VASP 6.6.1, at Γ, in periodic amorphous cells with no surface, which a learned potential quenched or annealed and DFT relaxed. The learned potential PET-MAD searched the bonds, and r²SCAN+rVV10 repeated a few. The other methods are single points at its structures. A molecule H–Y splits across a bond M–X, to give M–Y and X–H. It reacts, with no second one to help it, and energies have no zero-point term. A top is a path's highest saddle, and its barrier counts from the lowest minimum found before it, inside the film. A lowest value is among the few bonds that DFT repeated, and a typical one is a mean over about three near the potential's median. Energies over the free gas include the strain of making room in a cell of fixed volume, which a surface would spare, and which can outweigh the bonds' own energies in a dense film or for a large molecule. At a metal, Y usually ends among several cations, of which M is only one and needn't be the nearest, so a film's different bonds can give much the same products. In a silicate X may have no second Si, so that the reaction there cuts no bridge between two Si. These reactions missed our thin check against measurements: the lowest energies of reaction were about 1.1 eV (530%) too low, the measured ones lay between our lowest and typical ones, and one of three orders was wrong. In small molecules all four functionals put such tops about 0.2 eV (15%) under CCSD(T)'s, so their agreement doesn't bound the error. A typical value is also unsure by about 0.2 eV (11 to 27%), from the choice of bonds. In films with a metal, a harder search moved values by up to 0.4 eV (about half their size), and a large molecule's typical ones by far more."], "members": [{"member": "Si–C", "note": "It's over 3 bonds.", "r²SCAN+rVV10": 3.65, "r²SCAN": 3.93, "rev-vdW-DF2": 3.6, "PBE0-D3(BJ)": 3.65}, {"member": "Si–CH₃", "note": "It's over 3 bonds.", "r²SCAN+rVV10": 2.59, "r²SCAN": 2.86, "rev-vdW-DF2": 2.55, "PBE0-D3(BJ)": 2.62}, {"member": "Si–H", "note": "It's over 3 bonds. A doubt at one of them: The path's stretches weren't all joined by saddles' own descents, so it may have a further hump.", "r²SCAN+rVV10": 2.01, "r²SCAN": 2.28, "rev-vdW-DF2": 2.03, "PBE0-D3(BJ)": 1.92}, {"member": "Si–Si", "note": "It's over 3 bonds. The potential found a path of this reaction's own at only 15 of 40 random bonds. M and X stay bonded at 1 of them.", "r²SCAN+rVV10": 2.85, "r²SCAN": 3.11, "rev-vdW-DF2": 2.84, "PBE0-D3(BJ)": 2.87}], "agreement": {"margin": 0.1, "all methods": {"on_each_member's_sign": {"agree": 4, "disagree": 0}, "on_each_pair's_order": {"agree": 6, "disagree": 0}}, "r²SCAN against r²SCAN+rVV10": {"on_each_member's_sign": {"agree": 4, "disagree": 0}, "on_each_pair's_order": {"agree": 6, "disagree": 0}, "mean_difference": 0.27, "mean_absolute_difference_as_percent_of_the_mean_size": 9.7, "mean_absolute_difference_in_changes_between_members_as_percent_of_their_mean_size": 1.2}, "rev-vdW-DF2 against r²SCAN+rVV10": {"on_each_member's_sign": {"agree": 4, "disagree": 0}, "on_each_pair's_order": {"agree": 6, "disagree": 0}, "mean_difference": -0.02, "mean_absolute_difference_as_percent_of_the_mean_size": 1.1, "mean_absolute_difference_in_changes_between_members_as_percent_of_their_mean_size": 4.6}, "PBE0-D3(BJ) against r²SCAN+rVV10": {"on_each_member's_sign": {"agree": 4, "disagree": 0}, "on_each_pair's_order": {"agree": 6, "disagree": 0}, "mean_difference": -0.01, "mean_absolute_difference_as_percent_of_the_mean_size": 1.3, "mean_absolute_difference_in_changes_between_members_as_percent_of_their_mean_size": 7.3}}}, {"quantity": "a typical barrier, in eV", "methods_and_checks": ["Plane-wave PAW DFT in VASP 6.6.1, at Γ, in periodic amorphous cells with no surface, which a learned potential quenched or annealed and DFT relaxed. The learned potential PET-MAD searched the bonds, and r²SCAN+rVV10 repeated a few. The other methods are single points at its structures. A molecule H–Y splits across a bond M–X, to give M–Y and X–H. It reacts, with no second one to help it, and energies have no zero-point term. A top is a path's highest saddle, and its barrier counts from the lowest minimum found before it, inside the film. A lowest value is among the few bonds that DFT repeated, and a typical one is a mean over about three near the potential's median. Energies over the free gas include the strain of making room in a cell of fixed volume, which a surface would spare, and which can outweigh the bonds' own energies in a dense film or for a large molecule. At a metal, Y usually ends among several cations, of which M is only one and needn't be the nearest, so a film's different bonds can give much the same products. In a silicate X may have no second Si, so that the reaction there cuts no bridge between two Si. These reactions missed our thin check against measurements: the lowest energies of reaction were about 1.1 eV (530%) too low, the measured ones lay between our lowest and typical ones, and one of three orders was wrong. In small molecules all four functionals put such tops about 0.2 eV (15%) under CCSD(T)'s, so their agreement doesn't bound the error. A typical value is also unsure by about 0.2 eV (11 to 27%), from the choice of bonds. In films with a metal, a harder search moved values by up to 0.4 eV (about half their size), and a large molecule's typical ones by far more."], "members": [{"member": "Si–C", "note": "It's over 3 bonds.", "r²SCAN+rVV10": 3.42, "r²SCAN": 3.45, "rev-vdW-DF2": 3.28, "PBE0-D3(BJ)": 3.46}, {"member": "Si–CH₃", "note": "It's over 3 bonds.", "r²SCAN+rVV10": 2.58, "r²SCAN": 2.6, "rev-vdW-DF2": 2.44, "PBE0-D3(BJ)": 2.62}, {"member": "Si–H", "note": "It's over 3 bonds. A doubt at one of them: The path's stretches weren't all joined by saddles' own descents, so it may have a further hump.", "r²SCAN+rVV10": 2.16, "r²SCAN": 2.17, "rev-vdW-DF2": 2.08, "PBE0-D3(BJ)": 2.07}, {"member": "Si–Si", "note": "It's over 3 bonds. The potential found a path of this reaction's own at only 15 of 40 random bonds. M and X stay bonded at 1 of them.", "r²SCAN+rVV10": 3.0, "r²SCAN": 3.0, "rev-vdW-DF2": 2.89, "PBE0-D3(BJ)": 3.01}], "agreement": {"margin": 0.1, "all methods": {"on_each_member's_sign": {"agree": 4, "disagree": 0}, "on_each_pair's_order": {"agree": 6, "disagree": 0}}, "r²SCAN against r²SCAN+rVV10": {"on_each_member's_sign": {"agree": 4, "disagree": 0}, "on_each_pair's_order": {"agree": 6, "disagree": 0}, "mean_difference": 0.015, "mean_absolute_difference_as_percent_of_the_mean_size": 0.5, "mean_absolute_difference_in_changes_between_members_as_percent_of_their_mean_size": 2.4}, "rev-vdW-DF2 against r²SCAN+rVV10": {"on_each_member's_sign": {"agree": 4, "disagree": 0}, "on_each_pair's_order": {"agree": 6, "disagree": 0}, "mean_difference": -0.118, "mean_absolute_difference_as_percent_of_the_mean_size": 4.2, "mean_absolute_difference_in_changes_between_members_as_percent_of_their_mean_size": 5.0}, "PBE0-D3(BJ) against r²SCAN+rVV10": {"on_each_member's_sign": {"agree": 4, "disagree": 0}, "on_each_pair's_order": {"agree": 6, "disagree": 0}, "mean_difference": 0.0, "mean_absolute_difference_as_percent_of_the_mean_size": 1.6, "mean_absolute_difference_in_changes_between_members_as_percent_of_their_mean_size": 10.0}}}, {"quantity": "a typical energy of reaction, in eV", "methods_and_checks": ["Plane-wave PAW DFT in VASP 6.6.1, at Γ, in periodic amorphous cells with no surface, which a learned potential quenched or annealed and DFT relaxed. The learned potential PET-MAD searched the bonds, and r²SCAN+rVV10 repeated a few. The other methods are single points at its structures. A molecule H–Y splits across a bond M–X, to give M–Y and X–H. It reacts, with no second one to help it, and energies have no zero-point term. A top is a path's highest saddle, and its barrier counts from the lowest minimum found before it, inside the film. A lowest value is among the few bonds that DFT repeated, and a typical one is a mean over about three near the potential's median. Energies over the free gas include the strain of making room in a cell of fixed volume, which a surface would spare, and which can outweigh the bonds' own energies in a dense film or for a large molecule. At a metal, Y usually ends among several cations, of which M is only one and needn't be the nearest, so a film's different bonds can give much the same products. In a silicate X may have no second Si, so that the reaction there cuts no bridge between two Si. These reactions missed our thin check against measurements: the lowest energies of reaction were about 1.1 eV (530%) too low, the measured ones lay between our lowest and typical ones, and one of three orders was wrong. In small molecules all four functionals put such tops about 0.2 eV (15%) under CCSD(T)'s, so their agreement doesn't bound the error. A typical value is also unsure by about 0.2 eV (11 to 27%), from the choice of bonds. In films with a metal, a harder search moved values by up to 0.4 eV (about half their size), and a large molecule's typical ones by far more."], "members": [{"member": "Si–C", "note": "It's over 3 bonds.", "r²SCAN+rVV10": 1.8, "r²SCAN": 2.07, "rev-vdW-DF2": 1.85, "PBE0-D3(BJ)": 1.8}, {"member": "Si–CH₃", "note": "It's over 3 bonds.", "r²SCAN+rVV10": -0.75, "r²SCAN": -0.79, "rev-vdW-DF2": -0.68, "PBE0-D3(BJ)": -0.67}, {"member": "Si–H", "note": "It's over 3 bonds.", "r²SCAN+rVV10": 0.01, "r²SCAN": 0.17, "rev-vdW-DF2": 0.07, "PBE0-D3(BJ)": 0.06}, {"member": "Si–Si", "note": "It's over 3 bonds. The potential found a path of this reaction's own at only 15 of 40 random bonds. M and X stay bonded at 1 of them.", "r²SCAN+rVV10": 1.17, "r²SCAN": 1.41, "rev-vdW-DF2": 1.3, "PBE0-D3(BJ)": 1.13}], "agreement": {"margin": 0.1, "all methods": {"on_each_member's_sign": {"agree": 3, "disagree": 0, "too_close_to_tell": 1}, "on_each_pair's_order": {"agree": 6, "disagree": 0}}, "r²SCAN against r²SCAN+rVV10": {"on_each_member's_sign": {"agree": 3, "disagree": 0, "too_close_to_tell": 1}, "on_each_pair's_order": {"agree": 6, "disagree": 0}, "mean_difference": 0.157, "mean_absolute_difference_as_percent_of_the_mean_size": 19.0, "mean_absolute_difference_in_changes_between_members_as_percent_of_their_mean_size": 11.5}, "rev-vdW-DF2 against r²SCAN+rVV10": {"on_each_member's_sign": {"agree": 3, "disagree": 0, "too_close_to_tell": 1}, "on_each_pair's_order": {"agree": 6, "disagree": 0}, "mean_difference": 0.0775, "mean_absolute_difference_as_percent_of_the_mean_size": 8.3, "mean_absolute_difference_in_changes_between_members_as_percent_of_their_mean_size": 2.8}, "PBE0-D3(BJ) against r²SCAN+rVV10": {"on_each_member's_sign": {"agree": 3, "disagree": 0, "too_close_to_tell": 1}, "on_each_pair's_order": {"agree": 6, "disagree": 0}, "mean_difference": 0.0225, "mean_absolute_difference_as_percent_of_the_mean_size": 4.6, "mean_absolute_difference_in_changes_between_members_as_percent_of_their_mean_size": 4.7}}}]}